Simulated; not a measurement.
{"step": "NiO(tmeda)* → NiO* + tmeda*", "abbreviations": {"tmeda": "tetramethylethylenediamine, C6H16N2"}, "face": "Ni(111)", "about": "Part of a network of reactions for the thermal atomic layer deposition of Ni on itself. The slab was cut from the crystal at rev-vdW-DF2's lattice (a = 3.497 Å), and is 6.1 Å thick, with its lowest 50% of atoms held. It's a magnet in rev-vdW-DF2, with up to 0.7 μB on an atom, and the learned potentials that proposed its structures take no spin. In rev-vdW-DF2's tests of this slab with Cl, CO and an adatom, a finer k-mesh than the energies' moved an energy of adsorption by up to 0.01 eV (0.8%), a wider cell (where the site was the same) by 0.007 eV (0.4%), and more held layers by 0.01 eV (0.6%), where the percentages are of those energies' mean size. r²SCAN+rVV10 makes the clean slab a stronger magnet than rev-vdW-DF2 does (0.81 μB an atom against 0.65), and can stand apart on it: counted from CH₄ and H₂, it puts a C atom 0.48 eV higher, against at most 0.13 on the pure metals without spin.", "method": "Plane-wave PAW DFT in our DFT code. rev-vdW-DF2 made the structures and vibrations, from starts that learned potentials proposed, and r²SCAN+rVV10, optB88-vdW and RPBE are single points on those structures. optB88-vdW is close kin to rev-vdW-DF2, so their agreement shows little, and RPBE has no dispersion, so it binds large fragments too weakly. A star marks what is adsorbed. Each fragment is alone in its cell on a clean face, where a film that grows is crowded and rough. Energies are electronic, with no zero-point energy unless they say so. The slab is Ni100, with its lowest 50 atoms held, in a cell of 1.32 nm² by 25 Å, with a dipole correction. Its k-mesh is 2×2 shifted for structures and 2×2 shifted for energies, which are extrapolated from a Gaussian smearing of 0.2 eV. Each energy had a search for lower electronic states. rev-vdW-DF2's also tested for a magnet, and the other methods have spin only where it found one. Wavenumbers are with the slab held still, so by the reduced mass the stretch of a bond to one of its atoms is too low, by up to about half where that atom is much the lighter. Reactants and products are each at their lowest found, and apart, from runs that aren't among those timed here. Atoms count as bonded within 1.22 times the sum of their covalent radii plus 0.1 Å, and hollows of different stacking aren't told apart.", "search": "The learned potential PET-MAD began 64 scans, and refined the lowest. Another learned potential climbed from 32 copies of the lowest tops. DFT tried 3 of the lowest paths, and a lower one may exist. Moves between sites and conformers are taken to be faster than the step. One calculator jumped between all these structures, which is the likely cause of any warning on its trajectory's energy.", "known_errors": ["Against 15 barriers of small molecules on Ru, Rh, Ir and NiAl, derived from measurements (three are those of functionals that match molecular beams, one of them RPBE), the mean absolute error was 0.41 eV (46% of the mean size) in rev-vdW-DF2, 0.50 (55%) in r²SCAN+rVV10, 0.35 (39%) in optB88-vdW and 0.16 (18%) in RPBE. On average rev-vdW-DF2 put the 7 from the gas 0.56 eV (77%) too low, the 5 splittings on the surface 0.29 eV (31%) too low and the 3 recombinations 0.28 eV (22%) too high. In rev-vdW-DF2, 29 differences between them of over 0.2 eV (0.87 on average) were 58% off, and 86% had the right sign. So rev-vdW-DF2 missed our pass mark (0.2 eV and 25%, with differences under 50% off and 85% right in sign). RPBE met it. Trends between faces are barely tested. No measured case had a halogen, a precursor or a large ligand, or was on Mo or a silicide.", "In all 26 whole reactions that were checked against tabulated enthalpies (of metal halides, carbonyls and RuO₄), all four methods put the way from the gaseous precursor to the film too far uphill, by a mean 1.6 to 1.9 eV a molecule (47% to 57% of the mean size). Their spread doesn't show this error, and how it's shared among the steps is unknown.", "A random 162 steps were searched again on PET-MAD alone, about three times as hard and from another seed. In rev-vdW-DF2 its top was over 0.1 eV lower (about 14% of a typical barrier) in 24, and that much higher in 11. Only 10 of the lower ones were converged saddles that lead to the products, and those were at most 0.5 eV lower.", "As a test of the program alone, VASP made r²SCAN+rVV10 single points on the same structures for 1099 steps of smaller fragments without spin. Its barriers differed from our DFT code's by a mean 0.004 eV (0.6% of their mean size), and by at most 0.03."], "outcome": "The top is a saddle that was converged on DFT's forces, with a negative curvature along its mode. DFT relaxations from its two sides gave the structures before and after it. Those could stop at 0.05 eV/Å, so either may be a shelf and no true minimum. It's the highest point of a path of several stages, not all of which DFT followed.", "top_above_the_reactants_eV": {"rev-vdW-DF2": 1.6, "r²SCAN+rVV10": 1.59, "optB88-vdW": 1.59, "RPBE": 1.78, "range": "0.19 eV, 12% of their mean size (0.01 eV without RPBE)"}, "reaction_energy_eV": {"rev-vdW-DF2": 1.16, "r²SCAN+rVV10": 1.05, "optB88-vdW": 1.14, "RPBE": 1.65, "range": "0.60 eV, 48% of their mean size (0.11 eV without RPBE)", "signs": "agree"}, "rates": {"about": "By transition-state theory, at kT/h over the highest in free energy of the top and the two sides, with no tunnelling, diffusion or count of equivalent paths. Where two fragments meet, a constant is per site, and is to be multiplied by both coverages. The adsorbate's atoms vibrate harmonically on a rigid slab, with imaginary modes and those under 50 cm⁻¹ raised to that, which understates the entropy of what is loosely bound.", "°C": [200, 300, 400], "forward": {"rev-vdW-DF2_zero_point_change_to_the_top_eV": -0.13, "rev-vdW-DF2_prefactor_over_the_top_at_300_°C_per_s": "1.5e+13", "log10_rate_constant_per_s": {"rev-vdW-DF2": [-2.6, 0.2, 2.2], "r²SCAN+rVV10": [-2.5, 0.3, 2.3], "optB88-vdW": [-2.5, 0.3, 2.3], "RPBE": [-4.5, -1.4, 0.8], "range": [2.0, 1.7, 1.5], "range_without_RPBE": [0.1, 0.1, 0.1]}}, "backward": {"rev-vdW-DF2_zero_point_change_to_the_top_eV": -0.06, "rev-vdW-DF2_prefactor_over_the_top_at_300_°C_per_s": "3.0e+13", "log10_rate_constant_per_s": {"rev-vdW-DF2": [9.4, 10.2, 10.7], "r²SCAN+rVV10": [8.3, 9.2, 9.9], "optB88-vdW": [9.3, 10.1, 10.6], "RPBE": [12.6, 12.8, 13.0], "range": [4.3, 3.6, 3.1], "range_without_RPBE": [1.1, 1.0, 0.8]}}}, "in_rev-vdW-DF2": {"apart": {"NiO(tmeda)*": "Ni to 3 Ni; O to 3 Ni", "NiO*": "Ni to 3 Ni; O to 3 Ni", "tmeda*": "N to 1 Ni (×2)"}, "along_the_path": {"before": {"eV_against_the_top_on_the_structures_mesh": -0.97, "parting_Ni1–N6_Å": 1.97, "bonded": "Ni to 3 Ni; N to 1 Ni; O to 3 Ni"}, "top": {"eV_against_the_top_on_the_structures_mesh": 0.0, "parting_Ni1–N6_Å": 3.49, "bonded": "Ni to 3 Ni; N to 1 Ni; O to 3 Ni"}, "after": {"eV_against_the_top_on_the_structures_mesh": -0.07, "parting_Ni1–N6_Å": 4.2, "bonded": "Ni to 3 Ni; N to 1 Ni; O to 3 Ni"}}, "at_the_top": {"bonds_to_the_slab_Å": {"Ni1–Ni(s)": [2.28, 2.4, 2.53], "N17–Ni(s)": [2.24], "O26–Ni(s)": [1.9, 1.92, 1.93]}, "own_bonds_Å": {"C2–N6": 1.46, "N6–C7": 1.46, "N6–C11": 1.46, "C11–C14": 1.52, "C14–N17": 1.48, "N17–C18": 1.48, "N17–C22": 1.48, "Ni1–O26": 1.82}, "bader_charge_e": -0.53, "bader_charges_e": {"Ni1": 0.34, "C2": 0.32, "N6": -0.95, "C7": 0.33, "C11": 0.33, "C14": 0.31, "N17": -0.92, "C18": 0.28, "C22": 0.28, "O26": -0.94}, "work_function_eV": {"clean": 5.34, "with_it": 4.01}, "d_band_centre_of_the_bonded_atoms_when_clean_eV": -1.46, "moment_of_the_cell_μB": {"clean": 64.57, "with_it": 64.58}, "largest_move_of_a_slab_atom_Å": 0.3, "wavenumbers_cm-1": "30 40 59 64 76 101 122 143 160 167 179 195 218 253 273 280 288 298 324 344 355 390 422 443 485 511 511 759 813 855 978 996 1012 1029 1035 1055 1073 1081 1092 1127 1145 1177 1198 1221 1254 1263 1312 1320 1362 1380 1387 1404 1407 1410 1416 1418 1423 1429 1434 1437 1446 1448 2608 2784 2811 2821 2852 2872 2883 2903 2916 2934 2956 2980 2991 2999 3009 3031", "structure_Å": "Ni1 0.00 0.00 1.86; C2 -1.94 -4.23 3.24; H3 -1.65 -4.96 2.47; H4 -1.88 -4.73 4.24; H5 -2.98 -3.92 3.06; N6 -1.06 -3.06 3.17; C7 -1.44 -2.07 4.16; H8 -2.50 -1.81 4.02; H9 -1.31 -2.44 5.21; H10 -0.86 -1.14 4.05; C11 0.33 -3.48 3.24; H12 0.51 -4.14 2.37; H13 0.53 -4.08 4.16; C14 1.30 -2.30 3.20; H15 0.81 -1.48 2.60; H16 1.49 -1.91 4.21; N17 2.59 -2.56 2.52; C18 3.50 -1.45 2.88; H19 3.64 -1.41 3.98; H20 3.08 -0.49 2.53; H21 4.47 -1.60 2.39; C22 3.19 -3.82 3.02; H23 2.58 -4.68 2.73; H24 3.30 -3.79 4.12; H25 4.18 -3.93 2.56; O26 -1.39 1.03 1.29; Ni(s) -1.48 -0.42 0.02; Ni(s) -0.14 1.80 0.09; Ni(s) 1.16 -0.41 -0.06; Ni(s) 2.34 -2.55 0.29; Ni(s) -2.68 1.79 0.09"}}, "notes": ["Whatever has over nine atoms other than H is in a wider cell than the rest. Each energy is taken against its own cell's clean slab."], "doubts": ["Some of these results are doubtful; see the notes after them."], "notes_on_the_results": {"doubts": ["On a rigid slab the saddle has no imaginary mode, so its lowest one is left out of the rates."]}, "run_times": ["a search for a fragment's poses with the learned potential PET-MAD (126 atoms): 1,388 s on 16 vCPUs (AMD EPYC).", "a search for a step's saddles with the learned potential PET-MAD (126 atoms): 7,066 s on 16 vCPUs (AMD EPYC).", "rev-vdW-DF2 search for a saddle and its ends in our DFT code, with the learned potential PET-MAD choosing the steps (126 atoms): 31,223 s on 16 vCPUs (Intel Xeon).", "rev-vdW-DF2 relaxation of a slab in our DFT code (100 atoms): 535 s on 16 vCPUs (Intel Xeon).", "rev-vdW-DF2 single point on a slab in our DFT code, with a search for lower electronic states, 3 runs (100 to 126 atoms): 295 to 577 s each on 16 vCPUs (AMD EPYC, Intel Xeon).", "r²SCAN+rVV10 single point on a slab in our DFT code, with a search for lower electronic states, 2 runs (100 to 126 atoms): 732 to 1,015 s each on 16 vCPUs (AMD EPYC, Intel Xeon).", "optB88-vdW single point on a slab in our DFT code, with a search for lower electronic states, 2 runs (100 to 126 atoms): 526 to 1,094 s each on 16 vCPUs (Intel Xeon).", "RPBE single point on a slab in our DFT code, with a search for lower electronic states, 2 runs (100 to 126 atoms): 260 to 389 s each on 16 vCPUs (AMD EPYC, Intel Xeon).", "searches for saddles and their ends with a learned potential, and not DFT (126 atoms): 29 s on one shared H100.", "rev-vdW-DF2 force constants of an adsorbate by finite differences in our DFT code, 5 runs (126 atoms): 1,289 to 4,685 s each on 16 vCPUs (AMD EPYC, Intel Xeon)."]}